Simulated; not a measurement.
{"formula": "La3Al2RhO9", "space_group": "P-3m1", "property": "band gap", "method": {"name": "HSE06, without phonons or spin–orbit coupling, but for the values that name the coupling", "program": "dft", "known_error": "In our tests on 13 compounds of Ru, Rh or Os without moments, to which it gave under 2.3 eV, HSE06's gap was always wider than the measured one, by 0.35 eV on average."}, "notes": ["If this gap lies between the filled and the empty d levels of Rh, excitations within that shell can absorb light far below it.", "HSE06's band edges were sought on its k-mesh, at points where the ground state's bands lie at or near their edges, and where its own levels pointed to a narrower gap. So a place that symmetry doesn't fix is usually taken from those bands, and is only rough.", "Coordinates of k are in the reciprocal axes of the conventional cell."], "structure": {"cell": {"a": 5.419, "c": 6.669}, "sites": [["La", "1a", 0, 0, 0], ["La", "2d", "1/3", "2/3", 0.3372], ["Al", "2d", "1/3", "2/3", 0.8431], ["Rh", "1b", 0, 0, 0.5], ["O", "3e", 0.5, 0, 0], ["O", "6i", 0.1722, 0.8278, 0.6757]], "relaxed_in": "r²SCAN", "starting_structure": "a calculated one from the Alexandria database"}, "values": {"band_gap_eV": 3.52, "gap_type": "indirect", "valence_top_at": "near k = (0.25, 0.21, 0.5)", "conduction_bottom_at": "Γ", "least_direct_gap_eV": 3.98, "least_direct_gap_at": "L", "band_gap_with_spin_orbit_eV": 3.49}, "ground_state": {"method": "r²SCAN", "program": "dft", "energy_above_hull_meV_per_atom": 43, "band_gap_eV": 2.43, "magnetic_order": "none"}, "notes_on_the_results": {"notes": ["The gap with spin–orbit coupling is HSE06's, less the 0.03 eV that the coupling takes from the gap in r²SCAN on this structure."]}, "run_times": {"this_property": ["HSE06 single point with band energies (15 atoms, 72 k-points, bands at 1 k-point): 15 s on 16 vCPUs (AMD EPYC).", "r²SCAN+SOC single point with band energies (15 atoms, 72 k-points, with a search for the band edges over many further k-points): 13 s on 16 vCPUs (AMD EPYC).", "Together these used 7.5 vCPU-minutes.", "Of these, the runs added for a study of the band edges with spin–orbit coupling (methods run: r²SCAN+SOC) used 3.5 vCPU-minutes.", "A calculation may also rest on runs that weren't added for it."]}}